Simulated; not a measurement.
{"formula": "BaHo2S4", "space_group": "Pnma", "property": "band gap under pressure", "method": {"name": "r²SCAN+rVV10, from cells of slightly less and more volume with the shape and atoms relaxed, at 0 K", "program": "our DFT code", "known_error": "In our tests of r²SCAN on nine mostly stiff crystals without moments, the gap's dE/d ln V was on average 1.0 eV from the measured one and its dE/dP 7 meV per GPa, though a soft crystal's error per GPa can be many times that; none of those tests used our PAW files with 4f in the core."}, "notes": ["With 4f held in the core, the band edges are those of the other electrons, and the real crystal may have a 4f level between them.", "The remaining notes are on the crystal's structure and ground state.", "Ho is calculated as trivalent, with its 4f electrons held in the core, so their moment and levels are left out. Its PAW file is pslibrary's, regenerated with an added f projector that was set by agreement with VASP.", "The gap in r²SCAN+rVV10 is usually too narrow, but the 4f levels that are left out, above all Pr's and Tb's, can really lie inside a wide gap, and make the real one narrower still."], "structure": {"cell": {"a": 12.178, "b": 4.003, "c": 14.414}, "sites": [["Ba", "4c", 0.2423, 0.25, 0.1622], ["Ho", "4c", 0.0673, 0.25, 0.3918], ["Ho", "4c", 0.0787, 0.25, 0.8985], ["S", "4c", 0.0815, 0.25, 0.5771], ["S", "4c", 0.2925, 0.25, 0.8378], ["S", "4c", 0.3756, 0.25, 0.5232], ["S", "4c", 0.4778, 0.25, 0.2829]], "relaxed_in": "r²SCAN+rVV10", "starting_structure": "a calculated one from the Materials Project"}, "values": {"gap_slope_with_pressure_meV_per_GPa": -39.7, "gap_slope_with_log_volume_eV": 2.69, "least_direct_gap_slope_with_log_volume_eV": 2.69, "hydrostatic_bulk_modulus_GPa": 67.8}, "ground_state": {"method": "r²SCAN+rVV10", "program": "our DFT code", "energy_above_hull_meV_per_atom": 0, "band_gap_eV": 2.03, "magnetic_order_without_4f_moments": "none"}, "notes_on_the_results": {"notes": ["With 2% less and more volume (steps of 0.02 in ln V), and the shape and atoms relaxed, the pressure changes by +1.41 and −1.31 GPa, which is a bulk modulus of 67.8 GPa. Each 1% of volume changes a by 0.42%, b by 0.29% and c by 0.29%.", "The r²SCAN+rVV10 gap changes by −55 meV when squeezed and by +52 meV when stretched, so dE/d ln V is 2.69 eV and dE/dP is −39.7 meV per GPa.", "The gap stays direct, so the least direct gap has nearly the same slope."]}, "run_times": {"this_property": ["Our DFT code, r²SCAN+rVV10 relaxation in a fixed cell, 6 runs (28 atoms, 81 k-points): from 23 s (1 step) to 50 s (5 steps) on 16 vCPUs (AMD EPYC), summing to 3.9 min.", "Our DFT code, r²SCAN+rVV10 single point with band energies, 3 runs (28 atoms, 12 k-points): from 15 s (bands at 21 k-points) to 16 s (bands at 27 k-points) on 16 vCPUs (AMD EPYC), summing to 46 s.", "Together these used 74 vCPU-minutes."]}}